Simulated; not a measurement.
{"material": "amorphous SiO₂/largely crystalline HfO₂ with an oxide layer of 75% Dy and 25% Gd", "family": "dipole layers between amorphous silica and largely crystalline hafnia", "design": {"dopant": "Gd", "codopant": "Dy", "share": 75}, "added_cations_1e14_per_cm2": {"Dy": 5.44, "Gd": 1.81}, "method": "Learned potentials made this structure. NEP89 quenched the two films, and PET-MAD relaxed them, and then, with every mass set to 25 u, melted the middle of the stack at 5000 K, held it at 3200 K for 4.5 ps, cooled it to 1400 K in 9 ps and then to 100 K, and relaxed it. r²SCAN in VASP at 420 eV (PAW, Γ point, dipole correction) then relaxed it for up to 12 steps, towards 0.12 eV/Å. Atoms tagged 0 stayed where the potentials put them, and those tagged 2 moved as one body. A threshold shift is the vacuum step of a blank, which is the same stack with a layer of HfO₂, less this stack's. The learned potential is poor for open 4f shells, so it melted Y in place of Dy, and only the DFT relaxation tells the two apart. There Dy is trivalent, with its 4f electrons held in the core, so their levels are left out of the gap. The learned potential is poor for open 4f shells, so it melted Y in place of Gd, and only the DFT relaxation tells the two apart. There Gd is trivalent, with its 4f electrons held in the core, so their levels are left out of the gap. Our DFT code has no PAW file of Eu, Gd or Yb with 4f in the core, so VASP calculated these cells. The undoped ones are our DFT code's.", "check_against_measurements": "This method missed its check: for six elements, differences between mean shifts were 0.32 V off, where 0.25 was allowed and predicting no change gives 0.44. That supports a large change's direction, and not its size. The other quantities are unchecked. Measured with Dy alone, in other stacks: about −0.25 V from a 1 nm cap, of which an unknown share reached the interface (Van Elshocht et al., Journal of Vacuum Science and Technology B 27, 209, 2009). Measured with Gd alone, in other stacks: about −0.35 V from a cap of unknown dose, though +0.11 V without the gate's silicon overlayer (Caraveo-Frescas et al., Applied Physics Letters, 2012).", "limits": "There is no silicon channel, gate metal or fixed charge, and the layer was put at the interface by hand. The potentials have no explicit long-range electrostatics. PET-MAD's energies favour large dipoles more than r²SCAN's do, so it probably exaggerates differences between layers. The slab's free faces can set its gap. The melt's height is fixed by an assumed volume for each oxide, which the added thickness mostly repeats.", "note": "This is one small glass. Its step scatters from glass to glass by 0.6 to 1.2 V, depending on the layer, so only the mean of many is a prediction. A state's shares are of its weight inside VASP's PAW spheres, and another division would give other shares.", "caution": "Some of these results are doubtful; see the notes after them.", "zero_of_the_shifts": "The blank only adds HfO₂ to HfO₂, which should shift nothing, yet its vacuum step lies 0.26 ± 0.05 V from that of the stack with no layer, for an unknown cause. So the zero of these shifts is unsure by about that much, and those from the blank were mostly more negative than the measured ones.", "threshold_shift_of_all_cells_V": {"mean": -0.451, "standard_error": 0.075, "cells": 128, "mean_from_the_stack_with_no_layer": -0.186}, "r2SCAN": {"vacuum_step_hafnia_less_silica_eV": -0.671, "slab_gap_eV": 4.148, "highest_filled_state_shares": {"O": 0.93, "Si": 0.0, "Hf": 0.0, "Dy": 0.06, "Gd": 0.0}, "lowest_empty_state_shares": {"O": 0.15, "Si": 0.0, "Hf": 0.85, "Dy": 0.0, "Gd": 0.0}, "threshold_shift_V": -1.024, "largest_force_left_eV_per_angstrom": 0.109, "dopants": {"Dy": {"effective_coordination_number": 4.35, "oxygen_bond_angstrom": 2.201, "share_of_its_oxygens_on_Si": 0.68, "share_of_its_oxygens_on_Hf": 0.32}, "Gd": {"effective_coordination_number": 6.53, "oxygen_bond_angstrom": 2.337, "share_of_its_oxygens_on_Si": 0.25, "share_of_its_oxygens_on_Hf": 0.92}}, "Si_O_Si_bridges": 40, "oxygens_on_one_Si": 16, "O_O_bonds": 0}, "structure_from_the_learned_potentials": {"cell_angstrom": [10.5, 10.5, 29.0], "elements": "O O O O O Si Si O O O O O O O Si O O Si O O O Si Si Si Si O O Si O O O Si O Si O O O O O O O Si O O O Si O Si O O Si Si O O Si O Si O O Si Si O O O Si O Si O O Si O Si O O O O Hf Hf O Hf Hf O O O O O O O O Hf O O Hf Hf O Hf O Hf Hf O O O Hf O Hf Hf O Hf O Hf O O O O Hf O Hf Hf O Hf O Hf O Hf O O O O O O O O O O O O O O O Hf Hf Hf O O O O Dy Dy O Gd O Dy O Dy O Dy O O O Dy O O Gd O", "tags": "00010000110000011110000101110100111110010010011010111110110100111001111021121221221111122221212221111121122211212212122211121112221211222121211211111111111111111111", "positions_angstrom": [[8.595, 2.858, 5.08], [7.49, 2.323, 7.39], [4.572, 2.184, 7.675], [3.289, 4.579, 14.624], [8.938, 7.068, 8.332], [7.246, 3.088, 5.981], [4.482, 1.883, 6.085], [7.182, 4.684, 6.264], [5.037, 2.298, 10.329], [2.59, 9.458, 10.502], [0.291, 10.341, 7.745], [3.583, 8.041, 5.628], [9.866, 8.601, 6.038], [5.073, 6.066, 6.192], [10.054, 2.414, 5.682], [5.225, 5.304, 16.043], [2.338, 3.958, 18.61], [3.926, 2.526, 9.114], [3.566, 4.147, 9.388], [5.875, 2.416, 5.401], [7.478, 7.368, 6.23], [3.532, 6.531, 6.232], [8.811, 2.454, 8.312], [2.502, 10.11, 12.015], [6.568, 6.095, 6.767], [8.649, 3.795, 9.182], [4.956, 9.787, 9.511], [7.754, 0.25, 15.863], [2.935, 6.519, 7.753], [0.739, 6.409, 12.524], [10.207, 0.818, 5.344], [3.209, 9.513, 6.216], [2.169, 4.222, 12.007], [10.324, 7.386, 13.479], [0.613, 7.813, 14.863], [10.047, 8.691, 12.56], [8.966, 1.157, 9.211], [2.65, 5.409, 5.418], [6.499, 6.269, 8.388], [2.968, 1.193, 9.248], [4.184, 0.282, 5.84], [2.167, 3.931, 5.96], [1.509, 5.806, 9.923], [8.343, 9.506, 7.857], [10.048, 2.59, 7.292], [7.632, 6.978, 9.354], [6.033, 0.019, 11.665], [9.527, 10.202, 8.754], [7.931, 5.925, 10.54], [0.786, 3.398, 5.256], [4.583, 5.638, 14.573], [10.059, 10.08, 11.766], [9.973, 9.588, 10.172], [3.547, 0.94, 12.104], [1.081, 5.245, 11.46], [2.064, 4.099, 7.594], [3.376, 10.078, 9.237], [2.22, 8.001, 18.235], [1.741, 9.798, 5.62], [8.682, 4.467, 10.649], [8.673, 8.107, 7.062], [3.147, 9.31, 7.818], [10.183, 4.493, 11.141], [5.256, 8.102, 11.776], [5.836, 9.114, 10.719], [3.262, 2.797, 5.555], [2.335, 5.307, 8.665], [7.116, 8.382, 9.974], [1.026, 0.307, 12.087], [5.088, 1.36, 11.73], [8.936, 0.604, 12.216], [0.245, 10.005, 6.154], [3.904, 2.658, 23.853], [4.64, 2.615, 20.28], [2.274, 1.241, 18.653], [1.462, 2.658, 23.914], [8.913, 0.939, 19.773], [2.612, 4.407, 23.488], [9.112, 7.907, 21.899], [1.09, 9.727, 18.589], [0.023, 6.156, 22.389], [9.152, 9.662, 23.85], [5.026, 6.178, 20.209], [7.678, 4.48, 17.811], [2.231, 5.889, 16.793], [5.105, 9.631, 20.243], [10.308, 3.028, 13.864], [9.152, 2.662, 23.852], [6.71, 2.659, 23.907], [2.61, 0.907, 23.487], [6.391, 0.91, 22.088], [7.602, 7.99, 17.849], [7.858, 4.409, 23.481], [0.81, 2.655, 18.138], [1.462, 9.656, 23.912], [0.025, 2.659, 22.383], [9.114, 0.915, 21.896], [3.343, 0.872, 16.643], [3.82, 0.777, 19.867], [2.521, 6.164, 19.942], [7.495, 1.774, 15.336], [4.546, 2.478, 16.314], [2.611, 7.906, 23.489], [9.251, 10.192, 15.767], [1.137, 6.163, 18.478], [5.273, 6.16, 22.379], [6.387, 4.41, 22.09], [7.858, 7.908, 23.481], [7.758, 9.684, 19.828], [3.825, 4.505, 19.875], [3.864, 0.91, 21.902], [10.282, 6.199, 20.176], [6.711, 6.16, 23.905], [3.904, 9.662, 23.859], [8.908, 7.845, 19.682], [3.862, 7.913, 21.902], [3.654, 7.896, 19.755], [7.861, 0.91, 23.479], [1.14, 0.908, 22.098], [0.026, 9.657, 22.383], [10.327, 4.468, 18.115], [8.815, 4.403, 19.538], [2.54, 9.651, 20.054], [5.274, 2.659, 22.38], [7.78, 6.165, 19.798], [7.732, 3.691, 11.68], [10.322, 2.676, 20.145], [1.138, 4.41, 22.102], [1.464, 6.157, 23.92], [3.907, 6.16, 23.856], [1.717, 10.081, 16.718], [6.712, 9.66, 23.907], [4.931, 7.991, 18.181], [10.267, 9.615, 20.221], [9.109, 4.415, 21.897], [3.86, 4.413, 21.899], [9.152, 6.158, 23.861], [7.757, 2.531, 19.481], [1.139, 7.903, 22.1], [6.282, 9.506, 18.442], [5.273, 9.66, 22.384], [3.449, 4.205, 16.669], [4.773, 0.486, 18.1], [6.389, 7.91, 22.09], [5.498, 5.386, 13.3], [4.902, 4.315, 18.231], [2.499, 8.161, 15.801], [5.106, 8.973, 13.825], [8.929, 6.906, 14.125], [6.253, 6.12, 18.105], [1.928, 2.608, 16.297], [8.423, 2.296, 13.346], [2.908, 9.164, 13.204], [9.032, 8.109, 15.952], [4.006, 9.992, 15.477], [1.804, 3.011, 13.768], [10.198, 0.912, 18.226], [5.657, 2.437, 12.756], [10.25, 7.864, 18.076], [5.612, 4.297, 11.597], [6.847, 9.511, 15.286], [7.348, 0.496, 17.489], [6.534, 2.695, 17.368], [4.181, 7.207, 14.683]]}, "structure_after_r2SCAN": {"cell_angstrom": [10.5, 10.5, 29.0], "elements": "O O O O O Si Si O O O O O O O Si O O Si O O O Si Si Si Si O O Si O O O Si O Si O O O O O O O Si O O O Si O Si O O Si Si O O Si O Si O O Si Si O O O Si O Si O O Si O Si O O O O Hf Hf O Hf Hf O O O O O O O O Hf O O Hf Hf O Hf O Hf Hf O O O Hf O Hf Hf O Hf O Hf O O O O Hf O Hf Hf O Hf O Hf O Hf O O O O O O O O O O O O O O O Hf Hf Hf O O O O Dy Dy O Gd O Dy O Dy O Dy O O O Dy O O Gd O", "tags": "00010000110000011110000101110100111110010010011010111110110100111001111021121221221111122221212221111121122211212212122211121112221211222121211211111111111111111111", "positions_angstrom": [[8.595, 2.858, 5.08], [7.49, 2.323, 7.39], [4.572, 2.184, 7.675], [3.046, 3.967, 14.399], [8.938, 7.068, 8.332], [7.246, 3.088, 5.981], [4.482, 1.883, 6.085], [7.182, 4.684, 6.264], [4.979, 2.198, 10.331], [2.504, 9.443, 10.433], [0.291, 10.341, 7.745], [3.583, 8.041, 5.628], [9.866, 8.601, 6.038], [5.073, 6.066, 6.192], [10.054, 2.414, 5.682], [4.905, 4.741, 15.848], [2.03, 3.298, 18.407], [3.898, 2.502, 9.106], [3.605, 4.135, 9.378], [5.875, 2.416, 5.401], [7.478, 7.368, 6.23], [3.532, 6.531, 6.232], [8.811, 2.454, 8.312], [2.471, 10.015, 11.966], [6.568, 6.095, 6.767], [8.585, 3.808, 9.133], [4.922, 9.762, 9.512], [7.587, -0.345, 15.777], [2.935, 6.519, 7.753], [0.792, 6.191, 12.483], [10.207, 0.818, 5.344], [3.209, 9.513, 6.216], [2.035, 3.867, 11.849], [10.276, 7.142, 13.342], [0.422, 7.364, 14.83], [10.216, 8.516, 12.48], [8.978, 1.16, 9.218], [2.65, 5.409, 5.418], [6.499, 6.269, 8.388], [2.922, 1.182, 9.208], [4.184, 0.282, 5.84], [2.167, 3.931, 5.96], [1.504, 5.737, 9.928], [8.343, 9.506, 7.857], [10.048, 2.59, 7.292], [7.637, 6.952, 9.363], [6.014, -0.07, 11.636], [9.527, 10.202, 8.754], [7.898, 5.874, 10.539], [0.786, 3.398, 5.256], [4.256, 5.102, 14.4], [10.053, 9.936, 11.769], [9.986, 9.555, 10.154], [3.505, 0.844, 12.09], [1.067, 5.043, 11.401], [2.064, 4.099, 7.594], [3.352, 10.074, 9.221], [1.886, 7.309, 18.112], [1.741, 9.798, 5.62], [8.632, 4.406, 10.632], [8.673, 8.107, 7.062], [3.147, 9.31, 7.818], [10.137, 4.398, 11.056], [5.199, 7.961, 11.647], [5.817, 9.053, 10.694], [3.262, 2.797, 5.555], [2.335, 5.307, 8.665], [7.131, 8.363, 9.971], [0.999, 0.262, 12.135], [5.055, 1.246, 11.736], [8.852, 0.348, 12.241], [0.245, 10.005, 6.154], [3.604, 1.954, 23.601], [4.384, 1.938, 20.039], [2.058, 0.63, 18.455], [1.163, 1.954, 23.662], [8.593, 0.222, 19.514], [2.312, 3.703, 23.236], [8.812, 7.203, 21.647], [0.821, 9.074, 18.434], [-0.276, 5.452, 22.137], [8.853, 8.958, 23.597], [4.739, 5.486, 19.958], [7.393, 3.755, 17.634], [1.959, 5.226, 16.622], [4.835, 8.936, 19.989], [10.041, 2.763, 13.713], [8.852, 1.958, 23.6], [6.411, 1.955, 23.654], [2.311, 0.203, 23.235], [6.092, 0.206, 21.836], [7.322, 7.316, 17.654], [7.558, 3.705, 23.228], [0.537, 1.982, 17.937], [1.163, 8.952, 23.66], [-0.274, 1.955, 22.131], [8.815, 0.211, 21.644], [3.078, 0.245, 16.463], [3.589, 0.104, 19.635], [2.255, 5.474, 19.726], [7.285, 1.166, 15.246], [4.239, 1.834, 16.042], [2.312, 7.202, 23.237], [9.064, 9.581, 15.604], [0.839, 5.449, 18.3], [4.974, 5.456, 22.127], [6.088, 3.706, 21.838], [7.559, 7.204, 23.229], [7.457, 8.963, 19.621], [3.531, 3.822, 19.641], [3.564, 0.206, 21.65], [10.014, 5.499, 19.961], [6.412, 5.456, 23.653], [3.605, 8.958, 23.607], [8.614, 7.148, 19.457], [3.563, 7.209, 21.65], [3.373, 7.213, 19.537], [7.561, 0.206, 23.227], [0.84, 0.204, 21.846], [-0.273, 8.953, 22.13], [10.041, 3.769, 17.912], [8.539, 3.69, 19.339], [2.296, 8.999, 19.824], [4.974, 1.955, 22.128], [7.525, 5.465, 19.589], [7.691, 3.565, 11.612], [10.042, 1.988, 19.917], [0.838, 3.706, 21.85], [1.165, 5.453, 23.668], [3.608, 5.456, 23.604], [1.486, 9.444, 16.606], [6.413, 8.956, 23.655], [4.605, 7.357, 17.932], [9.967, 8.92, 19.995], [8.809, 3.711, 21.645], [3.561, 3.709, 21.647], [8.853, 5.454, 23.609], [7.481, 1.853, 19.36], [0.84, 7.199, 21.848], [6.015, 8.832, 18.192], [4.974, 8.956, 22.132], [3.144, 3.542, 16.437], [4.601, -0.078, 17.883], [6.09, 7.206, 21.838], [5.266, 5.115, 13.165], [4.574, 3.622, 17.981], [2.284, 7.499, 15.854], [4.873, 8.37, 13.8], [8.789, 6.668, 13.75], [5.972, 5.437, 17.898], [1.636, 1.97, 16.095], [8.145, 2.012, 13.299], [2.875, 8.983, 13.065], [8.8, 7.505, 15.78], [3.808, 9.27, 15.49], [1.507, 2.486, 13.455], [9.968, 0.226, 18.045], [5.683, 2.33, 12.712], [9.958, 7.155, 17.868], [5.611, 4.17, 11.429], [6.607, 8.917, 15.309], [7.241, -0.138, 17.432], [6.186, 1.979, 17.256], [3.768, 6.646, 14.488]]}, "notes_on_the_results": {"known_limit": "Where our DFT code holds a lanthanide's 4f shell in the core, it uses pslibrary's PAW files with an added f projector. That projector was set by agreement with VASP, so a repeat in VASP isn't wholly independent. "}, "run_times": ["melt and quench of 2 cells with the learned potential PET-MAD, 64 runs (164 atoms): 3,601 to 6,739 s each on 4 vCPUs (AMD EPYC).", "r²SCAN relaxation in VASP, 128 runs (164 atoms): 1,107 to 6,938 s each on 16 vCPUs (AMD EPYC, Intel Xeon).", "HSE06 single point in VASP, 4 runs (164 atoms): 1,391 to 2,169 s each on 16 vCPUs (AMD EPYC, Intel Xeon)."]}